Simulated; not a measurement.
{"formula": "Hf2ON2", "space_group": "P1", "property": "Bader charges", "method": {"name": "r²SCAN, with Bader's analysis of the density", "program": "our DFT code", "known_error": "In our tests on over 100 crystals, our DFT code's and VASP's mean charges of an element differed by 0.01 e in the median, and by about 0.3 e at most, in perchlorates, where our DFT code's match a calculation with all the electrons."}, "notes": ["Sites are numbered by element in the order of the structure's list, and are given only where an element's atoms differ by 0.05 e or more.", "A Bader charge is not an oxidation state: in a salt it's usually smaller, and in an alloy it also counts how the atoms share the space.", "Our own script averages the atoms' charges, and gives any maximum of the density on a bond between two like atoms of a non-metal or metalloid to those atoms.", "The values leave out spin–orbit coupling.", "The remaining notes are on the crystal's structure and ground state.", "The gap in r²SCAN is typically 20 to 30% too narrow, by our tests."], "caution": "The crystal's structure or ground state is in some doubt; see the notes after the results.", "values": {"mean_charges_e": {"Hf": 2.51, "O": -1.42, "N": -1.8}, "charges_of_unlike_sites_e": {"Hf1": 2.54, "Hf2": 2.48, "Hf3": 2.48, "Hf4": 2.51, "Hf5": 2.5, "Hf6": 2.49, "Hf7": 2.48, "Hf8": 2.54, "Hf9": 2.56, "Hf10": 2.51, "Hf11": 2.53, "Hf12": 2.52, "Hf13": 2.54, "Hf14": 2.54, "Hf15": 2.49, "Hf16": 2.49}, "mean_basin_volumes_Å3": {"Hf": 10.7, "O": 13.0, "N": 14.5}}, "structure": {"cell": {"a": 8.692, "b": 8.699, "c": 8.705, "alpha": 109.37, "beta": 109.43, "gamma": 109.49}, "sites": [["Hf", "1a", 0, 0, 0], ["Hf", "1a", 0.004, 0.5056, 0.4976], ["Hf", "1a", 0.0392, 0.2836, 0.8261], ["Hf", "1a", 0.2161, 0.2498, 0.5337], ["Hf", "1a", 0.2348, 0.5273, 0.2793], ["Hf", "1a", 0.2521, 0.0325, 0.7731], ["Hf", "1a", 0.2779, 0.8137, 0.0359], ["Hf", "1a", 0.4586, 0.7832, 0.7499], ["Hf", "1a", 0.4927, 0.5639, 0.0685], ["Hf", "1a", 0.5048, 0.0689, 0.5698], ["Hf", "1a", 0.5454, 0.28, 0.3184], ["Hf", "1a", 0.7282, 0.754, 0.5351], ["Hf", "1a", 0.7534, 0.0337, 0.285], ["Hf", "1a", 0.7649, 0.534, 0.7853], ["Hf", "1a", 0.7865, 0.3151, 0.0321], ["Hf", "1a", 0.9709, 0.7928, 0.2543], ["O", "1a", 0.2861, 0.0893, 0.0632], ["O", "1a", 0.4735, 0.4806, 0.2675], ["O", "1a", 0.4802, 0.3078, 0.5491], ["O", "1a", 0.4974, 0.8058, 0.5146], ["O", "1a", 0.5319, 0.7943, 0.0097], ["O", "1a", 0.7027, 0.5218, 0.0054], ["O", "1a", 0.7134, 0.773, 0.8], ["O", "1a", 0.9768, 0.2681, 0.5551], ["N", "1a", 0.0138, 0.2634, 0.0581], ["N", "1a", 0.021, 0.7625, 0.0194], ["N", "1a", 0.0232, 0.5809, 0.2951], ["N", "1a", 0.2077, 0.7619, 0.7576], ["N", "1a", 0.2212, 0.9895, 0.5104], ["N", "1a", 0.2483, 0.5727, 0.0514], ["N", "1a", 0.2658, 0.5002, 0.5227], ["N", "1a", 0.2999, 0.308, 0.8179], ["N", "1a", 0.51, 0.0209, 0.3167], ["N", "1a", 0.5254, 0.0635, 0.8273], ["N", "1a", 0.7385, 0.259, 0.2385], ["N", "1a", 0.7564, 0.7999, 0.3241], ["N", "1a", 0.788, 0.2998, 0.7691], ["N", "1a", 0.7916, 0.5457, 0.5559], ["N", "1a", 0.9778, 0.9974, 0.7408], ["N", "1a", 0.9888, 0.0499, 0.2514]], "relaxed_in": "r²SCAN", "starting_structure": "a calculated one from the Materials Project"}, "ground_state": {"method": "r²SCAN", "program": "our DFT code", "energy_above_hull_meV_per_atom": 7, "magnetic_order": "none"}, "notes_on_the_results": {"notes": ["The remaining notes are on the crystal's structure and ground state.", "The crystal lies 7 meV per atom above another structure of this formula, one from the Materials Project in space group P1 too but with its atoms arranged differently."]}, "run_times": {"this_property": ["Our DFT code, r²SCAN single point with Bader charges (40 atoms, 96 k-points): 3.1 min on 16 vCPUs (Intel Xeon)."]}}